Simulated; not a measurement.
{"formula": "Li(H2SeO3)(HSeO3)", "space_group": "Pc", "property": "the band gap in LAK, TASK, mTASK or HLE17, semilocal stand-ins for a hybrid", "method": {"name": "a meta-GGA made for gaps, starting from the crystal as relaxed in r²SCAN", "program": "VASP 6.6.1", "settings": {"functional": "LAK"}, "run_in": "LAK", "in_general": "Each meta-GGA is self-consistent on the ground state's structure and magnetic order, without spin–orbit coupling. Against measured gaps, our mean signed errors for s–p semiconductors and for insulators over 4.5 eV were: TASK +0.1 and −0.5 eV, mTASK +0.4 and +0.5, LAK −0.2 and −2.4, HLE17 −0.3 and −1.7, and r²SCAN −0.6 and −2.5. All were low for oxides with empty d shells, and TASK averaged −0.7 in oxides and fluorides. VASP gives the levels, and our own scripts find the band edges. Any check in GPAW calls Libxc through a wrapper of our own for LAK and HLE17, and makes some of its PAW files afresh."}, "values": {"band_gap_in_LAK_in_eV": 4.89, "excess_of_the_least_direct_gap_over_the_band_gap_in_LAK_in_eV": 0.09}, "structure": {"cell": {"a": 5.46, "b": 7.935, "c": 7.137, "beta": 122.91}, "sites": [["Li", "2a", 0, 0.2395, 0], ["H", "2a", 0.0072, 0.392, 0.6063], ["H", "2a", 0.4996, 0.2269, 0.5605], ["H", "2a", 0.9039, 0.1485, 0.3317], ["Se", "2a", 0.33, 0.1008, 0.7752], ["Se", "2a", 0.6149, 0.3935, 0.2282], ["O", "2a", 0.0764, 0.0247, 0.5226], ["O", "2a", 0.171, 0.2724, 0.8038], ["O", "2a", 0.4164, 0.2904, 0.3009], ["O", "2a", 0.5792, 0.2045, 0.7204], ["O", "2a", 0.8094, 0.2291, 0.1973], ["O", "2a", 0.9015, 0.4801, 0.4811]], "relaxed_in": "r²SCAN", "starting_structure": "a measured one, of the deuterated compound, from the Crystallography Open Database"}, "notes_on_the_results": {"notes": ["Band gap in LAK, by VASP, on the structure that r²SCAN gave: 4.89 eV, indirect, from the zone-boundary point k = (0.5, 0, 0) to the zone-boundary point k = (0.5, 0.5, 0). The least direct gap is 4.98 eV, at the zone-boundary point k = (0.5, 0, 0). Here k is in the reciprocal axes of the conventional cell.", "Band gap in r²SCAN itself, by our DFT code in the ground state: 4.80 eV, indirect, from the zone-boundary point k = (0.5, 0, 0) to the zone-boundary point k = (0.5, 0.5, 0)."]}, "run_times": {"this_calculation": ["VASP, LAK ground state and band-edge search (24 atoms, 40 k-points): 12 min on 16 vCPUs (AMD EPYC)."]}}